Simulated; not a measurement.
{"formula": "ScNbO4", "space_group": "I4_1/a", "property": "lattice thermal conductivity", "of": {"temperature_K": 600}, "method": {"name": "the phonons' Boltzmann equation by relaxation times, with three-phonon and isotope scattering, and wave-like tunnelling between branches, on forces from r²SCAN", "program": "The DFT code and phono3py 4.13, with our own scripts for the force constants", "known_error": "In our tests near 300 K, some in PBEsol, crystals that were too anharmonic for this method or had imaginary modes came out at 0.3 to 4 times the measured value."}, "notes": ["The crystal is taken as perfectly ordered, and any mixing of its elements on one kind of site, as in a solid solution, would usually lower the conductivity, and greatly if their masses differ widely.", "Wavevectors q are in the reciprocal axes of the conventional cell.", "The remaining notes are on the crystal's structure and ground state.", "In a wide-gap oxide of Ti, V, Nb, Ta, Mo or W, the gap in r²SCAN is typically 0 to 15% below the measured edge of absorption, by our tests."], "caution": "Some of these results are doubtful; see the notes after them.", "values": {"conductivity_W_per_m_K": null}, "structure": {"origin_choice": 2, "cell": {"a": 4.997, "c": 10.503}, "sites": [["Sc", "4a", 0, 0.25, 0.125], ["Nb", "4b", 0, 0.25, 0.625], ["O", "16f", 0.2002, 0.0056, 0.2838]], "relaxed_in": "r²SCAN", "starting_structure": "a guess, made by putting other elements into another crystal's structure, and relaxing or resizing it with learned potentials"}, "ground_state": {"method": "r²SCAN", "program": "dft", "energy_above_hull_meV_per_atom": 30, "magnetic_order": "none"}, "notes_on_the_results": {"notes": ["The conductivity isn't settled, since the fitted force constants give imaginary phonons, among them one of 16i cm⁻¹ at q = (2/9, 0, 0) (in the Brillouin zone of I4_1/a), moving the atoms mostly perpendicular to c, with 43% of its kinetic energy on Nb, 40% on O and 17% on Sc, so the crystal may be unstable at 0 K in this method, though the error from the fit or the k-points can be as large in a soft mode.", "With the imaginary modes simply left out, phono3py gives 2.2 W/(m K) at 600 K, as a mean over directions, with principal values from 1.8 to 2.3. That is by relaxation times and tunnelling, and without four-phonon scattering. It may be far off, and counts as no value. In our test in DFT, five real crystals with modes of up to 110i cm⁻¹ came out at 0.3 to 1.9 times their measured conductivities.", "A separate calculation of its harmonic spectrum, by frozen waves, found no imaginary mode at its own wavevectors.", "The remaining notes are on the crystal's structure and ground state.", "The crystal lies 30 meV per atom above another structure of this formula, one from the Materials Project in space group P2/c."]}, "run_times": {"this_property": ["Drawing of randomly displaced supercells: 3 s on 4 vCPUs (AMD EPYC).", "r²SCAN single point, 38 runs: from 5 s to 15 s (both of those: 60 atoms, 2×2×2 k-mesh) on 16 vCPUs, summing to 5.2 min.", "r²SCAN single point, 84 runs: from 9 s (36 atoms, 6 k-points) to 30 s (60 atoms, 6 k-points) on 4 vCPUs (Intel Xeon), summing to 26 min.", "r²SCAN DFPT permittivity and Born charges with their ground state (12 atoms, 75 k-points, further k-points of its own for the field's response): 4 s on 16 vCPUs (AMD EPYC).", "phono3py, harmonic phonons, after a fit of force constants to given forces (12 atoms, 810 q-points): 56 s on 16 vCPUs (AMD EPYC).", "phono3py, phonon Boltzmann transport by relaxation times with three-phonon scattering, after a fit of force constants to given forces (12 atoms, 810 q-points): 3.8 min on 16 vCPUs (AMD EPYC).", "Together these used 4.4 vCPU-hours."]}}